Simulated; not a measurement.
{"formula": "KBOF2", "space_group": "P2_1/c", "property": "point defect", "of": {"defect": "Co on K's site", "site_is_one_of": [["K", "4e", 0.1039, 0.0928, 0.431], ["K", "4e", 0.2852, 0.5664, 0.5823], ["K", "4e", 0.347, 0.7163, 0.8527]]}, "method": {"name": "r²SCAN supercell at one k-point, searched from several starting structures in PBEsol, corrected for its size, and set against HSE06's band edges", "program": "VASP 6.6.1, with our DFT code for the band edges and the permittivity, and pydefect 0.10.1 for the correction", "known_error": "Twenty-nine levels of Ti to Cu, nearly all in tetrahedral semiconductors, were 0.2 eV from measured ones on average, but both in gaps of over 3.5 eV were 0.8 too high; formation energies were 0.5 eV off for Schottky and Frenkel pairs, nearly all in halides, and a like calculation of neutral oxygen vacancies was 0.8 eV off."}, "notes": ["Charges from +4 to −2 were calculated, in a supercell of 120 atoms whose images lie 11.9 Å apart. There, at one mean-value k-point, away from Γ, VASP relaxed 42 defect structures with PBEsol, and then, with r²SCAN, the best at each charge that the defect held. A relaxation stops, often at its first step in the second functional, once it is predicted to gain under 4 meV more in the first or 8 meV in the second, and that gain is counted. One that runs out of steps may have up to 50 meV left. The size correction (after Kumagai and Oba) uses a static permittivity of 4.8 to 5.6 by axis.", "Only the nearest neighbours are listed, so longer bonds may be left out.", "The remaining notes are on the crystal's structure and ground state.", "The gap in r²SCAN is typically 20 to 30% too narrow, by our tests."], "caution": "Some of these results are doubtful; see the notes after them.", "values": {"stable_charges": null, "transition_levels": null, "formation_energy_with_fermi_level_at_valence_band_top_eV": null, "formation_energy_with_fermi_level_in_mid_gap_eV": null}, "structure": {"cell": {"a": 9.732, "b": 6.919, "c": 15.077, "beta": 128.7}, "sites": [["K", "4e", 0.1039, 0.0928, 0.431], ["K", "4e", 0.2852, 0.5664, 0.5823], ["K", "4e", 0.347, 0.7163, 0.8527], ["B", "4e", 0.0844, 0.1476, 0.1762], ["B", "4e", 0.2859, 0.1079, 0.6913], ["B", "4e", 0.346, 0.2332, 0.8654], ["O", "4e", 0.1414, 0.2386, 0.6256], ["O", "4e", 0.1999, 0.1392, 0.2967], ["O", "4e", 0.3576, 0.0828, 0.8062], ["F", "4e", 0.051, 0.549, 0.6313], ["F", "4e", 0.0896, 0.7152, 0.3665], ["F", "4e", 0.2292, 0.5818, 0.1357], ["F", "4e", 0.3431, 0.1514, 0.9531], ["F", "4e", 0.421, 0.1662, 0.6827], ["F", "4e", 0.4902, 0.6547, 0.0692]], "relaxed_in": "r²SCAN", "starting_structure": "a measured one from the Crystallography Open Database"}, "ground_state": {"method": "r²SCAN", "program": "our DFT code", "energy_above_hull_meV_per_atom": 0, "magnetic_order": "none"}, "notes_on_the_results": {"notes": ["The band edges are HSE06's, by our DFT code, 8.1 eV apart. Aligned by the mean electrostatic potential, HSE06's valence-band top lies 0.93 eV below r²SCAN's, and its conduction-band bottom 0.23 eV above r²SCAN's, whose gap is 6.96 eV with the supercell's settings. Unless it is said below, a deep level stays put while those edges move, so its depth changes by that edge's shift.", "The defect's levels aren't settled, since at a charge of +4 and +1 a run didn't finish or didn't settle.", "The study goes on without counting those runs of the defect, so none of the numbers below is settled. That leaves no calculated state at a charge of +4, though one there may be stable. It may lie far lower, so any formation energy below may be far too high, and any charge beyond those that were calculated is a guess. As the Fermi level rises through the gap, the defect's charge goes from +2 to +1, then 0, then −1, then −2. (+2/+1) lies 0.38 eV above the valence-band top and 7.73 eV below the conduction-band bottom. (+1/0) lies 3.61 eV above the valence-band top and 4.50 eV below the conduction-band bottom. (0/−1) lies 6.52 eV above the valence-band top and 1.59 eV below the conduction-band bottom. (−1/−2) lies 7.75 eV above the valence-band top and 0.36 eV below the conduction-band bottom. But one of the defect's orbitals is on the border between those that move with their band edge and those that don't, which leaves its level (+2/+1) unsettled.", "At a charge of +2, with four unpaired electrons and 75% of the atoms' spin on one Co, it has 3 F at 1.77 to 2.04 Å, 2 O at 1.95 to 3.04 Å and 1 B at 2.63 Å, where K had 3 O at 2.73 to 3.02 Å, 6 F at 2.73 to 3.09 Å and 3 B at 3.14 to 3.31 Å (of which 2 B are now 3.56 to 4.03 Å away, 1 O is now 4.21 Å away and 3 F are now 3.40 to 3.57 Å away), and lies 1.0 Å off the site, and one F atom has moved 1.4 Å towards the defect's site. At a charge of +1, with three unpaired electrons and 93% of the atoms' spin on one Co, it has 3 F at 1.83 to 2.09 Å, 1 O at 1.99 Å and 1 B at 2.65 Å, where K had 3 O at 2.73 to 3.02 Å, 6 F at 2.73 to 3.09 Å and 3 B at 3.14 to 3.31 Å (of which 2 B are now 3.77 to 3.84 Å away, 2 O are now 3.33 to 4.08 Å away and 3 F are now 3.50 to 3.66 Å away), and lies 1.1 Å off the site, and 2 F atoms have moved 1.1 to 1.3 Å towards the defect's site. At a charge of 0, with two unpaired electrons and 98% of the atoms' spin on one Co, it has 1 O at 1.98 Å, 3 F at 2.01 to 2.72 Å and 2 B at 2.90 to 3.16 Å, where K had 3 O at 2.73 to 3.02 Å, 6 F at 2.73 to 3.09 Å and 3 B at 3.14 to 3.31 Å (of which 1 B is now 4.04 Å away, 2 O are now 3.51 to 3.58 Å away and 3 F are now 3.17 to 3.96 Å away), and lies 1.0 Å off the site, and 2 F atoms have moved 0.7 Å towards the defect's site. At a charge of −1, with three unpaired electrons and 95% of the atoms' spin on one Co, it has 1 O at 2.07 Å, 2 F at 2.83 to 2.95 Å and 1 B at 2.91 Å, where K had 3 O at 2.73 to 3.02 Å, 6 F at 2.73 to 3.09 Å and 3 B at 3.14 to 3.31 Å (of which 2 B are now 3.62 to 3.86 Å away, 2 O are now 3.34 to 3.65 Å away and 4 F are now 2.96 to 3.67 Å away), and lies 0.7 Å off the site. At a charge of −2, with two unpaired electrons and 98% of the atoms' spin on one Co, it has 1 O at 2.53 Å, 1 F at 3.07 Å and 1 B at 3.23 Å, where K had 3 O at 2.73 to 3.02 Å, 6 F at 2.73 to 3.09 Å and 3 B at 3.14 to 3.31 Å (of which 2 B are now 3.58 to 3.77 Å away, 2 O are now 3.28 to 3.58 Å away and 5 F are now 3.20 to 3.59 Å away), and lies 0.6 Å off the site, and one F atom has moved 0.8 Å away from the defect's site.", "Formation energy, not settled: 2.47 eV with the Fermi level in mid-gap (−1.52 eV at the valence-band top and 0.52 eV at the conduction-band bottom), under the conditions of growth that favour the defect most, with chemical potentials, counted from the elements at 0 K, of 0.00 eV for Co and −2.63 eV for K, in equilibrium with elemental Co, solid KBF₄ from the Materials Project, solid KCoF₃ from the Materials Project and solid KCoB₄O₆F₃. Where the energy is below zero, the defect would form until it had moved the Fermi level.", "At a charge of +1 the defect can capture an electron from the conduction-band bottom, which frees 4.50 eV. Its luminescence isn't settled, since its levels aren't, so these numbers are only for information. The atoms then move, by 6.6 amu^½ Å in mass-weighted distance, and give 1.85 eV to phonons, so the emission peaks at 2.65 eV. Of that relaxation, 0.52 eV is the correction for the cell's size, mostly for the ions' polarisation beyond it. The motion and its forces are only those within the cell. By the forces that set off that motion, the phonons' mean energy is 61 meV, and so the Huang–Rhys factor is 30. That makes the band 0.79 eV wide at half its height in the cold, and 0.87 eV at 300 K. The two states' parabolas cross 0.95 eV up, which is the classical barrier to capture without light. Any error in HSE06's gap passes into these energies.", "At a charge of +4, +3, +2, +1 and 0 at least one starting structure didn't settle, or rearranged the whole cell, and is left out. It didn't settle on every site, so a lower one may have been missed. Where Co has a partly filled d or f shell, its levels are less sure, since r²SCAN misplaces such a shell."]}, "run_times": {"this_property": ["Our DFT code, r²SCAN single point (60 atoms, 12 k-points): 32 s on 4 vCPUs (Intel Xeon Platinum 8375C).", "Our DFT code, HSE06 single point (60 atoms, 8 k-points): 3.5 min on 32 vCPUs (Intel Xeon).", "Our DFT code, r²SCAN single point with band energies (60 atoms, 45 k-points, bands at 4 k-points): 18 s on 16 vCPUs (Intel Xeon).", "Our DFT code, r²SCAN DFPT Γ-point phonons, permittivity and Born charges with their ground state (60 atoms, 12 k-points, further k-points of its own for the field's response): 9 s on one H100 GPU.", "pydefect, finite-size charge corrections, 29 runs: 2 to 5 s each on 4 vCPUs, summing to 74 s.", "Its runs, timed or not, include those on the perfect crystal, and any on an element, but not those behind its hull of competing phases."]}}